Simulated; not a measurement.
{"formula": "PbTiSbO6", "space_group": "P-31c", "property": "band gap", "method": {"name": "HSE06, without phonons or spin–orbit coupling, but for the values that name the coupling", "program": "dft", "known_error": "In our tests HSE06 closed several narrow gaps, of up to 0.3 eV, and an optical one of 0.75 eV. A zero can also be false where the real crystal has a lower symmetry."}, "notes": ["The calculation keeps the crystal's symmetry, so it could miss a gap that needs orbitals or charges to order, or atoms to pair."], "values": {"band_gap_eV": 0.0, "band_gap_with_spin_orbit_eV": 0.0}, "structure": {"cell": {"a": 5.252, "c": 9.778}, "sites": [["Pb", "2b", 0, 0, 0], ["Ti", "2c", "1/3", "2/3", 0.25], ["Sb", "2d", "2/3", "1/3", 0.25], ["O", "12i", 0.0023, 0.3715, 0.1411]], "relaxed_in": "r²SCAN", "starting_structure": "a calculated one from the Alexandria database"}, "ground_state": {"method": "r²SCAN", "program": "dft", "energy_above_hull_meV_per_atom": 78, "band_gap_eV": 0.0, "band_gap_with_spin_orbit_eV": 0.0, "magnetic_order": "none"}, "notes_on_the_results": {"notes": ["The valence and conduction bands overlap, by at least 0.20 eV.", "When HSE06 is made self-consistent with spin–orbit coupling, any gap is still under 0.05 eV."]}, "run_times": {"this_property": ["HSE06 single point with band energies (18 atoms, 75 k-points, bands at 10 k-points): 64 s on 16 vCPUs (Intel Xeon).", "HSE06 single point (18 atoms, 75 k-points): 14 s on 16 vCPUs (AMD EPYC).", "HSE06+SOC single point with band energies (18 atoms, 75 k-points, bands at 3 k-points): 3.6 min on 32 vCPUs (Intel Xeon).", "Together these used 2.3 vCPU-hours."]}}